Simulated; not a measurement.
{"formula": "K3NpO4(O2)2", "space_group": "P2_1/c", "property": "Bader charges", "method": {"name": "r²SCAN, with Bader's analysis of the density", "program": "our DFT code", "known_error": "In our tests on over 100 crystals, our DFT code's and VASP's mean charges of an element differed by 0.01 e in the median, and by about 0.3 e at most, in perchlorates, where our DFT code's match a calculation with all the electrons."}, "notes": ["Sites are numbered by element in the order of the structure's list, and are given only where an element's atoms differ by 0.05 e or more.", "A Bader charge is not an oxidation state: in a salt it's usually smaller, and in an alloy it also counts how the atoms share the space.", "Our own script averages the atoms' charges, and gives any maximum of the density on a bond between two like atoms of a non-metal or metalloid to those atoms.", "The values leave out spin–orbit coupling.", "The remaining notes are on the crystal's structure and ground state.", "Where the moments lie on non-metals, the gap in r²SCAN can be far narrower than a hybrid functional's.", "r²SCAN can choose the wrong magnetic order, or give one to a crystal that really has none."], "values": {"mean_charges_e": {"K": 0.88, "Np": 2.88, "O": -0.69}, "charges_of_unlike_sites_e": {"O1": -0.99, "O2": -0.98, "O3": -0.42, "O4": -0.37}, "mean_basin_volumes_Å3": {"K": 20.0, "Np": 14.2, "O": 16.6}}, "structure": {"cell": {"a": 6.644, "b": 8.766, "c": 8.243, "beta": 119.41}, "sites": [["K", "2a", 0, 0, 0], ["K", "4e", 0.4286, 0.2242, 0.4299], ["Np", "2c", 0, 0, 0.5], ["O", "4e", 0.1088, 0.2016, 0.5527], ["O", "4e", 0.1731, 0.5339, 0.8796], ["O", "4e", 0.3185, 0.5776, 0.3001], ["O", "4e", 0.4849, 0.0228, 0.1806]], "relaxed_in": "r²SCAN", "starting_structure": "a calculated one from the Alexandria database"}, "ground_state": {"method": "r²SCAN", "program": "our DFT code", "energy_above_hull_meV_per_atom": 55, "magnetic_order": "antiferromagnetic"}, "run_times": {"this_property": ["Our DFT code, r²SCAN single point with Bader charges (48 atoms, 54 k-points, spin-polarised): 5.3 min on 16 vCPUs (Intel Xeon)."]}}